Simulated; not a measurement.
{"formula": "HfNbNi2Si4", "space_group": "P4mm", "property": "relaxed structure and formation energy", "method": {"name": "r²SCAN", "program": "dft", "known_error": "On magnetic metals in our tests, it missed measured formation enthalpies by 0.08 eV per atom and volumes by 2% on average. Its competing phases and elements may have used any of our builds. Put on one zero, their energies agreed within 0.13 meV per atom in nine of ten, but about one magnetic run in fifty ended in another state."}, "notes": ["A learned potential took the relaxation's first steps, and DFT finished it. No distortion of lower symmetry was looked for, except any that an order of spins or orbitals brings, so the crystal may be unstable against one.", "The values with spin–orbit coupling rest on a further run, with no atom moved and the spins started along c. All the others leave it out.", "The hull is built from a list of measured and predicted phases of these elements, in the same method. Most of those were relaxed by a learned potential and then loosely by DFT, which in a few left the potential's cell as it was.", "In our tests the cohesive energies of 22 transition metals missed by 0.4 eV per atom on average, and a compound carries its elements' errors in proportion.", "The states at the Fermi level are averaged over about 0.1 eV.", "A label such as Si1 counts that element's sites, in the structure's order.", "Our list of phases has no other structure of this formula, so none was compared.", "r²SCAN can give a metal moments that are too large, or that the real one lacks, and can choose the wrong order."], "caution": "Some of these results are doubtful; see the notes after them.", "values": {"formation_energy_eV_per_atom": -0.603, "energy_above_hull_meV_per_atom": 82, "cohesive_energy_eV_per_atom": 5.7, "band_gap_eV": 0.0, "states_at_fermi_level_per_eV_per_atom": 0.32, "unenhanced_sommerfeld_coefficient_mJ_per_K2_per_mol_of_atoms": 0.75, "density_g_per_cm3": 7.3, "volume_Å3_per_atom": 14.25, "magnetic_order": "ferromagnetic", "kind_of_order_is_decided_in_this_method": false, "net_moment_μB_per_formula_unit": 1.27, "formation_energy_with_spin_orbit_eV_per_atom": -0.602, "band_gap_with_spin_orbit_eV": 0.0, "states_at_fermi_level_with_spin_orbit_per_eV_per_atom": 0.34, "dimensions_of_bonding": 3, "is_polar": true, "nearest_neighbours_Å": {"Ni–Si": 2.27, "Si–Si": 2.54, "Nb–Si": 2.68, "Hf–Si": 2.73}, "neighbours": {"Hf": "8 Si (4 at 2.73 and 4 at 2.78 Å) and 4 Ni at 3.00 Å", "Nb": "8 Si at 2.68 Å and 4 Ni at 2.93 Å [distorted cuboctahedron]", "Ni": "4 Si (2 at 2.27 and 2 at 2.31 Å), 4 Ni at 2.54 Å, 2 Nb at 2.93 Å and 2 Hf at 3.00 Å [distorted cuboctahedron]", "Si1": "4 Ni at 2.31 Å and 4 Nb at 2.68 Å", "Si2": "4 Ni at 2.27 Å and 4 Hf at 2.73 Å", "Si3": "4 Si at 2.54 Å, 2 Nb at 2.68 Å and 2 Hf at 2.78 Å"}, "shortest_distances_of_other_pairs_Å": {"Hf–Hf": 3.59, "Nb–Nb": 3.59}, "lowest_mixture_of_other_formulas": [{"formula": "HfNi2Si2", "space_group": "I4/mmm", "share_of_atoms": 0.625, "formation_energy_eV_per_atom": -0.774, "structure_is_from": "the Materials Project"}, {"formula": "NbSi2", "space_group": "P6_422", "share_of_atoms": 0.375, "formation_energy_eV_per_atom": -0.535, "structure_is_from": "the Materials Project"}], "energy_above_that_mixture_meV_per_atom": 82}, "structure": {"cell": {"a": 3.594, "c": 8.822}, "sites": [["Hf", "1a", 0, 0, 0], ["Nb", "1b", 0.5, 0.5, 0.4654], ["Ni", "2c", 0.5, 0, 0.7278], ["Si", "1a", 0, 0, 0.5629], ["Si", "1b", 0.5, 0.5, 0.8857], ["Si", "2c", 0.5, 0, 0.2397]], "relaxed_in": "r²SCAN", "before_relaxation": {"source": "a calculated one from the Open Quantum Materials Database", "space_group": "P4mm", "cell": {"a": 3.615, "c": 8.811}, "sites": [["Hf", "1a", 0, 0, 0], ["Nb", "1b", 0.5, 0.5, 0.4652], ["Ni", "2c", 0.5, 0, 0.7298], ["Si", "1a", 0, 0, 0.5633], ["Si", "1b", 0.5, 0.5, 0.8902], ["Si", "2c", 0.5, 0, 0.2396]]}}, "notes_on_the_results": {"notes": ["The formation energy is relative to hcp Hf, bcc Nb, ferromagnetic fcc Ni and diamond Si.", "The magnetic order is undecided, since the lowest states are too close to rank with confidence."]}, "run_times": {"relaxation_and_ground_state": ["The learned potential PET-OMat, first guess at the structure, which DFT may not use (8 atoms): 13 s on 4 vCPUs (Intel Xeon).", "r²SCAN single point, 7 runs (8 atoms): from 6 s (100 k-points, spin-polarised) to 32 s (768 k-points, spin-polarised) on 4 vCPUs (AMD EPYC), summing to 2.1 min.", "r²SCAN single point, 4 runs (spin-polarised): from 20 s (16 atoms, 256 k-points, light settings) to 61 s (32 atoms, 96 k-points, light settings) on 16 vCPUs (AMD EPYC), summing to 2.2 min.", "r²SCAN relaxation (8 atoms, 300 k-points, spin-polarised, 6 steps): 17 s on 16 vCPUs (AMD EPYC).", "r²SCAN single point (8 atoms, 384 k-points, spin-polarised, light settings): 1.9 min on 4 vCPUs (AMD EPYC).", "r²SCAN single point, 4 runs (spin-polarised, light settings): from 30 s (16 atoms, 256 k-points) to 74 s (32 atoms, 128 k-points) on 16 vCPUs (AMD EPYC), summing to 3.9 min.", "r²SCAN single point with band energies (8 atoms, 784 k-points, bands at 186 k-points, spin-polarised): 21 s on 16 vCPUs (AMD EPYC).", "r²SCAN single point with density of states (8 atoms, 216 k-points, 1,728-point k-mesh for the density of states, spin-polarised): 14 s on 16 vCPUs (AMD EPYC).", "r²SCAN+SOC single point with density of states (8 atoms, 216 k-points, 1,728-point k-mesh for the density of states): 29 s on 16 vCPUs (AMD EPYC).", "Together these used 2.3 vCPU-hours."]}}